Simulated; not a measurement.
{"formula": "MnPtSn", "space_group": "F-43m", "property": "relaxed structure and ground state", "method": {"name": "rVV10", "program": "VASP 6.6.1", "in_general": "The crystal is relaxed with density functional theory in VASP, a plane-wave PAW code, using rVV10, a nonlocal van der Waals functional, with spin. DFT starts from a learned potential's guess (PET-MAD or PET-OMat) where that lies near the starting structure, and from the starting structure too where the guess goes far. A few collinear magnetic orders are tried wherever a moment survives, and the relaxation keeps the starting symmetry unless such an order lowers it. All this is at 0 K, for perfectly ordered crystals, without zero-point energy, spin–orbit coupling or a Hubbard U. VASP gives the energies, forces and stresses, and our own optimiser moves the atoms and the cell, with the stress corrected for the finite cutoff.", "caveats": ["This functional's exchange is a GGA's, which makes a magnetic insulator's gap far too narrow, or closes it. In our test rev-vdW-DF2 gave NiCl₂ 1.0 eV, where HSE06 gave 4.2."]}, "notes": ["This functional's exchange is a GGA's, which makes a magnetic insulator's gap far too narrow, or closes it. In our test rev-vdW-DF2 gave NiCl₂ 1.0 eV, where HSE06 gave 4.2."], "structure": {"cell": {"a": 6.261}, "sites": [["Mn", "4a", 0, 0, 0], ["Pt", "4c", 0.25, 0.25, 0.25], ["Sn", "4b", 0.5, 0.5, 0.5]], "relaxed_in": "rVV10", "starting_structure": "a measured one from the Crystallography Open Database", "before_relaxation": {"space_group": "F-43m", "cell": {"a": 6.263}, "sites": [["Mn", "4a", 0, 0, 0], ["Pt", "4c", 0.25, 0.25, 0.25], ["Sn", "4b", 0.5, 0.5, 0.5]]}}, "values": {"volume_Å3_per_atom": 20.46, "density_g_per_cm3": 9.98, "formation_energy_eV_per_atom": -0.235, "band_gap_eV": 0.0, "magnetic_order": "ferromagnetic", "net_spin_moment_μB_per_formula_unit": 3.61, "largest_atomic_spin_moment_μB": 3.69}, "measured": ["Measured at an unlisted temperature: a = 6.263 Å (Masumoto and Watanabe, Transactions of the Japan Institute of Metals, 1973; COD 1522488). The relaxed volume is 0.1% smaller."], "notes_on_the_results": {"notes": ["Relaxed MnPtSn: space group F-43m, 3 atoms in the primitive cell, 20.46 Å³ per atom, 9.98 g/cm³", "Neighbours: Mn has 4 Pt at 2.71 Å and 6 Sn at 3.13 Å. Pt has 4 Mn at 2.71 Å and 4 Sn at 2.71 Å. Sn has 4 Pt at 2.71 Å and 6 Mn at 3.13 Å.", "Formation energy: −0.235 eV per atom, from antiferromagnetic γ-Mn (space group I4/mmm, not its usual form), fcc Pt (space group Fm-3m) and grey Sn (space group Fd-3m).", "Magnetism: ferromagnetic, with a net moment of 3.61 μB per formula unit (μ₀M = 0.685 T). The moments within atomic spheres, whose radii are about 0.4 of each atom's shortest bond and so grow with it, are Mn 3.69, Pt 0.05, Sn −0.09 μB.", "This is the lowest state found from five collinear starts. On the structure relaxed from parallel spins, rougher runs with fewer k-points give the states these energies in meV per Mn, by the share of Mn–Mn pairs that are opposed: parallel, 0; 1/4 at 4.43 Å and half at 6.27 Å, +20; half at 4.43 Å and all at 6.27 Å, +62; 2/3 at 4.43 Å and 1/3 at 6.27 Å, +80. With each relaxed and with the full k-points, the best other state of short period lies 58 meV per Mn higher. An order that turns over less often, as with two layers up and two down, or unevenly, as with one spin in four, lies closer to parallel spins, at +25 meV per Mn with the full k-points, but isn't counted as the best other state. The list leaves out further states, from +98 up.", "Band gap (rVV10): none, so it is a metal. The density of states at the Fermi level, averaged over about 0.1 eV, is 0.69 per eV per atom. Its spin polarisation is 26%, in favour of the minority spin."]}, "run_times": {"this_calculation": ["VASP, rVV10 single point, 10 runs (spin-polarised): from 23 s (3 atoms, 4×4×4 k-mesh, light settings) to 14 min (12 atoms, 128 k-points, light settings) on 16 vCPUs, summing to 36 min.", "The learned potential PET-OMat, finite-difference Hessian to precondition DFT's relaxation, 4 runs: from 13 s (3 atoms) to 14 s (12 atoms) on 4 vCPUs (AMD EPYC), summing to 53 s.", "VASP, rVV10 relaxation, 4 runs (spin-polarised): from 1.7 min (3 atoms, 7×7×7 k-mesh, 3 steps) to 12 min (12 atoms, 100 k-points, 3 steps) on 16 vCPUs (AMD EPYC), summing to 23 min.", "VASP, rVV10 single point with band energies (3 atoms, 12×12×12 k-mesh, bands at 72 k-points, spin-polarised): 80 s on 16 vCPUs (Intel Xeon).", "Together these used 16 vCPU-hours."]}}